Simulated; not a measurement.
{"formula": "Cs2BaSn2Se4", "space_group": "C2/m", "property": "Bader charges", "method": {"name": "r²SCAN+rVV10, with Bader's analysis of the density", "program": "our DFT code", "known_error": "In our tests on over 100 crystals, our DFT code's and VASP's mean charges of an element differed by 0.01 e in the median, and by about 0.3 e at most, in perchlorates, where our DFT code's match a calculation with all the electrons."}, "notes": ["Sites are numbered by element in the order of the structure's list, and are given only where an element's atoms differ by 0.05 e or more.", "A Bader charge is not an oxidation state: in a salt it's usually smaller, and in an alloy it also counts how the atoms share the space.", "Our own script averages the atoms' charges, and gives any maximum of the density on a bond between two like atoms of a non-metal or metalloid to those atoms.", "The values leave out spin–orbit coupling."], "caution": "The crystal's structure or ground state is in some doubt; see the notes after the results.", "structure": {"cell": {"a": 18.639, "b": 4.282, "c": 9.143, "beta": 118.42}, "sites": [["Cs", "4i", 0.1165, 0, 0.54], ["Ba", "2a", 0, 0, 0], ["Sn", "4i", 0.3014, 0, 0.9501], ["Se", "4i", 0.1929, 0, 0.243], ["Se", "4i", 0.449, 0, 0.2055]], "relaxed_in": "r²SCAN+rVV10", "starting_structure": "a calculated one from the Alexandria database"}, "values": {"mean_charges_e": {"Cs": 0.78, "Ba": 1.42, "Sn": 0.72, "Se": -1.1}, "charges_of_unlike_sites_e": {"Se1": -1.05, "Se2": -1.16}, "mean_basin_volumes_Å3": {"Cs": 38.3, "Ba": 27.5, "Sn": 26.2, "Se": 41.0}}, "ground_state": {"method": "r²SCAN+rVV10", "program": "our DFT code", "energy_above_hull_meV_per_atom": 30, "magnetic_order": "none"}, "notes_on_the_results": {"notes": ["The remaining notes are on the crystal's structure and ground state.", "At its size, the gap in r²SCAN+rVV10 is typically 20 to 40% too narrow, by our tests, and can be under half the real one."]}, "run_times": {"this_property": ["Our DFT code, r²SCAN+rVV10 single point with Bader charges (9 atoms, 135 k-points): 12 s on 16 vCPUs (Intel Xeon)."]}}